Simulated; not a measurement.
{"formula": "La2Pt2Au3", "space_group": "C2/m", "property": "Bader charges", "method": {"name": "r²SCAN, with Bader's analysis of the density", "program": "our DFT code", "known_error": "In our tests on over 100 crystals, our DFT code's and VASP's mean charges of an element differed by 0.01 e in the median, and by about 0.3 e at most, in perchlorates, where our DFT code's match a calculation with all the electrons."}, "notes": ["A Bader charge is not an oxidation state: in a salt it's usually smaller, and in an alloy it also counts how the atoms share the space.", "Our own script averages the atoms' charges, and gives any maximum of the density on a bond between two like atoms of a non-metal or metalloid to those atoms.", "Electrons between the atoms, as in an electride, count as an atom's unless the density has a maximum there.", "The values leave out spin–orbit coupling."], "values": {"mean_charges_e": {"La": 1.66, "Pt": -0.96, "Au": -0.46}, "mean_basin_volumes_Å3": {"La": 20.5, "Pt": 23.3, "Au": 22.3}}, "structure": {"cell": {"a": 10.291, "b": 4.241, "c": 7.144, "beta": 97.87}, "sites": [["La", "4i", 0.3835, 0, 0.6772], ["Pt", "4i", 0.0944, 0, 0.6485], ["Au", "2a", 0, 0, 0], ["Au", "4i", 0.3009, 0, 0.1219]], "relaxed_in": "r²SCAN", "starting_structure": "a calculated one from the Alexandria database"}, "ground_state": {"method": "r²SCAN", "program": "our DFT code", "energy_above_hull_meV_per_atom": 55, "magnetic_order": "none"}, "run_times": {"this_property": ["Our DFT code, r²SCAN single point with Bader charges (7 atoms, 576 k-points): 15 s on 16 vCPUs (AMD EPYC)."]}}